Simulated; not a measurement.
{"formula": "La2Cu4AuGa3", "space_group": "P-4m2", "property": "Bader charges", "method": {"name": "r²SCAN, with Bader's analysis of the density", "program": "our DFT code", "known_error": "In our tests on over 100 crystals, our DFT code's and VASP's mean charges of an element differed by 0.01 e in the median, and by about 0.3 e at most, in perchlorates, where our DFT code's match a calculation with all the electrons."}, "notes": ["Sites are numbered by element in the order of the structure's list, and are given only where an element's atoms differ by 0.05 e or more.", "A Bader charge is not an oxidation state: in a salt it's usually smaller, and in an alloy it also counts how the atoms share the space.", "Our own script averages the atoms' charges, and gives any maximum of the density on a bond between two like atoms of a non-metal or metalloid to those atoms.", "Electrons between the atoms, as in an electride, count as an atom's unless the density has a maximum there.", "The values leave out spin–orbit coupling."], "values": {"mean_charges_e": {"La": 1.57, "Cu": -0.4, "Au": -0.86, "Ga": -0.23}, "charges_of_unlike_sites_e": {"Cu1": -0.44, "Cu2": -0.46, "Cu3": -0.34, "Ga1": -0.1, "Ga2": -0.3}, "mean_basin_volumes_Å3": {"La": 21.9, "Cu": 16.2, "Au": 23.1, "Ga": 18.2}}, "structure": {"cell": {"a": 4.346, "c": 9.871}, "sites": [["La", "2g", 0, 0.5, 0.2469], ["Cu", "1a", 0, 0, 0], ["Cu", "1b", 0.5, 0.5, 0], ["Cu", "2g", 0, 0.5, 0.6357], ["Au", "1c", 0.5, 0.5, 0.5], ["Ga", "1d", 0, 0, 0.5], ["Ga", "2g", 0, 0.5, 0.8808]], "relaxed_in": "r²SCAN", "starting_structure": "a calculated one from the Alexandria database"}, "ground_state": {"method": "r²SCAN", "program": "our DFT code", "energy_above_hull_meV_per_atom": 65, "magnetic_order": "none"}, "run_times": {"this_property": ["Our DFT code, r²SCAN single point with Bader charges (10 atoms, 486 k-points): 92 s on 4 vCPUs (Intel Xeon)."]}}